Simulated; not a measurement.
{"formula": "ZrCu4Zn8", "space_group": "I4/mmm", "property": "optical response and colour of a metal", "method": {"name": "r²SCAN", "program": "dft", "known_error": "In our tests on 21 metals, its reflectance near 633 nm missed the measured one by 4 percentage points in the median, but by 19 to 28 in copper, TiN and AuAl₂, and in an earlier test by 38 in VN."}, "notes": ["The spectrum is that of independent particles, without local fields or spin–orbit coupling. The free electrons' damping isn't calculated, but taken as 0.1 eV. The transitions between bands are smeared by 0.1 eV, and their lifetimes, which would smooth peaks and dips, are left out.", "A reflectance is a flat surface's at normal incidence, and the colour is that of its mirror reflection in daylight. They and ε are means over polarisations. The film is free-standing and has that mean ε, and the sunlight is AM1.5G. The sphere is far smaller than the wavelength, and a value for a range is a mean over photon energy.", "r²SCAN puts the filled d bands of Cu too high, so any transitions from them begin too low, in a true metal by some tenths of an eV.", "The lowest plasmon is taken as the first energy at which ε₁ rises through zero with an ε₂ under 2, or under 5 if that zero is sharp. The strongest peak of energy loss can lie far higher. Over 8 eV ε₁ often grazes zero, so the plasmon can be many eV wide, and another zero could have counted. Its energy hasn't been tested against measurement."], "structure": {"cell": {"a": 8.563, "c": 4.86}, "sites": [["Zr", "2a", 0, 0, 0], ["Cu", "8f", 0.25, 0.25, 0.25], ["Zn", "8i", 0.3459, 0, 0], ["Zn", "8j", 0.2853, 0.5, 0]], "relaxed_in": "r²SCAN", "starting_structure": "a calculated one from the Alexandria database"}, "values": {"unscreened_plasma_energy_of_free_electrons_eV": 4.53, "least_unscreened_plasma_energy_over_polarisations_eV": 4.21, "polarisation_of_plasmon_and_onset": "along c", "lowest_plasmon_eV": 13.28, "interband_onset_eV": null, "reflectance_percent": {"450 nm": 50, "550 nm": 55, "633 nm": 65, "650 nm": 67}, "permittivity_at_633_nm": {"ε1": -10, "ε2": 15}, "interband_ε2": {"0.5 eV": 151, "0.75 eV": 73, "1 eV": 41, "1.25 eV": 34, "1.5 eV": 25, "2 eV": 14, "3 eV": 14, "5 eV": 7.2}, "plasmonic_quality_−ε1/ε2_at_633_nm": 0.67, "colour_CIELAB": {"L*": 79, "a*": 7, "b*": 6, "C*": 9}, "sunlight_absorbed_by_an_opaque_piece_percent": 33, "daylight_through_a_10_nm_film_percent": 32, "width_of_hyperbolic_range_eV": 0.0, "absorption_of_a_small_sphere_in_water_um2_per_um3": {"400 to 700 nm": 18, "700 to 1350 nm": 3.9}, "mean_interband_ε2_from_800_to_2500_nm": 57}, "ground_state": {"method": "r²SCAN", "program": "dft", "energy_above_hull_meV_per_atom": 0, "magnetic_order": "none"}, "notes_on_the_results": {"notes": ["The free electrons' plasma energy is 4.53 eV (4.2 across c and 5.1 along c). The plasmon is given for light polarised along c, where the crystal conducts best. That polarisation's ε₁ first rises through zero at 3.32 eV, but with an ε₂ of 11 that is too damped to count as a plasmon. The lowest zero that is sharp, or has little loss, is the plasmon at 13.28 eV.", "Up to 8 eV, the mean ε₂ of the transitions between bands has a local peak of 20 at 3.5 eV. For light polarised along c, the ε₂ of the transitions between bands is already over 1 at 0.3 eV, the lowest energy that is looked at, so no onset is given. A clear window, in which it stays under 1 just above the plasmon, is looked for only where the plasmon lies under 5 eV.", "At 633 nm, depending on the polarisation, it reflects 62% across c and 70% along c, a contrast of 7 points by the unrounded values.", "The absorption of a small sphere of it in water has no strong, clear peak between 0.5 and 5 eV, but rises to 67 μm² per μm³ by 5 eV. The sphere's plasmon needs ε₁ near −3.5 and a small ε₂.", "From 2.34 eV to 3.32 eV, ε₁ is negative for one polarisation and positive for another. But to count as hyperbolic it has to be larger in size than ε₂ in both, and no such range is 0.05 eV wide. Within that stretch it comes nearest at 2.52 eV, where ε is 3.3 + 14i across c and −5.0 + 10i along c."]}, "run_times": {"this_property": ["r²SCAN single point with independent-particle optics (13 atoms, 360 k-points, 156 bands, k·p interpolation between the k-points): 2.2 min on 4 vCPUs (AMD EPYC)."]}}